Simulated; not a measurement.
{"formula": "K2YGaBr6", "space_group": "R3", "property": "refractive index and optical absorption", "method": {"name": "r²SCAN+rVV10 by independent particles, moved to HSE06's gap, without excitons, local fields, phonons or spin–orbit coupling", "program": "dft", "known_error": "In our tests on 54 crystals with direct gaps over 1.2 eV, it missed the refractive index measured below the gap by 3% on average, while Abbe numbers were about a quarter too high, and absorption near the edge was often only half the measured."}, "notes": ["The onsets rest on HSE06's gap, which is too narrow in such halides, and leave out excitons, which lower a real edge and so take back part of that error. In our tests on five, that gap lay from 1.5 eV under the measured edge of absorption to 0.3 above it.", "Coordinates of k are in the reciprocal axes of the conventional cell.", "The remaining notes are on the crystal's structure and ground state.", "The gap of a halide in r²SCAN+rVV10 is typically 25 to 35% too narrow, by our tests."], "structure": {"cell": {"a": 7.928, "c": 19.338}, "sites": [["K", "3a", 0, 0, 0], ["K", "3a", 0, 0, 0.4873], ["Y", "3a", 0, 0, 0.7077], ["Ga", "3a", 0, 0, 0.2148], ["Br", "9b", 0.0125, 0.4063, 0.4519], ["Br", "9b", 0.0741, 0.7082, 0.2867]], "relaxed_in": "r²SCAN+rVV10", "starting_structure": "a calculated one from the Alexandria database"}, "values": {"refractive_index_at_long_wavelengths": 1.84, "electronic_permittivity": 3.39, "refractive_index_at_589_nm": 1.9, "refractive_index_at_589_nm_by_polarisation": {"across c": 1.91, "along c": 1.89}, "birefringence_at_long_wavelengths": 0.021, "birefringence_at_589_nm": 0.022, "abbe_number": 19, "onset_of_direct_absorption_at_1_per_μm_eV": 4.13, "onset_above_band_gap_eV": 0.07, "onset_of_direct_absorption_at_10_per_μm_eV": 4.29, "direct_absorption_at_589_nm_per_μm": 0, "efficiency_of_an_ideal_solar_cell_0.5_μm_thick_by_direct_absorption_percent": 0.0}, "ground_state": {"method": "r²SCAN+rVV10", "program": "dft", "energy_above_hull_meV_per_atom": 78, "magnetic_order": "none"}, "notes_on_the_results": {"notes": ["Every transition is moved up by 0.58 eV, which makes the least direct gap 4.13 eV, as in HSE06. The band gap in HSE06 is 4.06 eV, and without phonons nothing is absorbed between the two.", "The transition across r²SCAN+rVV10's least direct gap, at the zone-boundary point k = (0.5, 0, 0.5), is allowed: its Kane energy 2|p|²/m is 1.40 eV, as a mean over polarisations (0.76 across c and 2.7 along c).", "The polarisations' onsets lie close together: their spread, from where one reaches 1 per μm to where all do, is 0.01 eV.", "Up to 11 eV, the mean ε₂, smoothed by 0.1 eV, has 5 peaks, of which the lowest in energy and the most prominent are 2.8 at 4.6 eV, 4.9 at 5.8 eV, 3.3 at 7.9 eV and 3.9 at 9.2 eV."]}, "run_times": {"this_property": ["HSE06 single point with band energies (10 atoms, 16 k-points, bands at 3 k-points): 25 s on 16 vCPUs (Intel Xeon).", "r²SCAN+rVV10 single point with independent-particle optics (10 atoms, 4×4×4 k-mesh, 107 bands, k·p interpolation between the k-points): 1.7 min on 4 vCPUs (Intel Xeon).", "r²SCAN+rVV10 single point with independent-particle optics (10 atoms, 4×4×4 k-mesh, 1 k-point for the optics, 34 empty bands): 60 s on 4 vCPUs (Intel Xeon).", "Together these used 17 vCPU-minutes."]}}